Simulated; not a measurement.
{"formula": "PbSnTe2", "space_group": "P4/mmm", "property": "vacancy", "of": {"defect": "Sn vacancy", "charge": 0}, "method": {"name": "r²SCAN+rVV10 supercell, relaxed in a fixed cell", "program": "dft", "known_error": "In 25 pure metals the vacancy's energy was 0.3 eV from the measured one on average and up to 1.1 eV off, and five vacancies other than O's in compounds with a gap were 0.2 to 1.1 eV too low; no alloy or metallic compound was checked, and of magnetic compounds only two oxides, whose O vacancies were 0.3 and 0.9 eV too high."}, "notes": ["Only the neutral defect was calculated, though in a crystal with a gap a charged one may cost less.", "The values leave out spin–orbit coupling.", "The remaining notes are on the crystal's structure and ground state.", "Without spin–orbit coupling, the gap in r²SCAN+rVV10 of a compound of Pb, Bi or Po can be far wider than the real one, as it is in PbTe and Bi₂Te₃.", "With spin–orbit coupling a gap in r²SCAN+rVV10 is usually too narrow, so it needn't be nearer the real one than the gap without."], "structure": {"cell": {"a": 4.537, "c": 6.414}, "sites": [["Pb", "1a", 0, 0, 0], ["Sn", "1d", 0.5, 0.5, 0.5], ["Te", "1b", 0, 0, 0.5], ["Te", "1c", 0.5, 0.5, 0]], "relaxed_in": "r²SCAN+rVV10", "starting_structure": "an ordered model of a disordered alloy, made by putting other elements into a structure from the Materials Project or the Crystallography Open Database and relaxing it with the learned potential PET-OMat"}, "values": {"formation_energy_with_its_atom_put_in_its_element_eV": null, "element_as": null, "change_of_net_moment_muB": null}, "ground_state": {"method": "r²SCAN+rVV10", "program": "dft", "energy_above_hull_meV_per_atom": 8, "magnetic_order": "none"}, "notes_on_the_results": {"notes": ["Its energy isn't settled. The electrons or holes that it frees crowd the bands of so small a supercell, which can make its energy far too high. In a supercell of 64 atoms that repeats every 12.8 Å, the calculation gave −0.02 eV for the vacancy, against grey Sn (space group Fd-3m). That is after 1.03 eV was taken off, by an estimate, for electrons or holes that crowd the bands. The vacancy is set against the supercell relaxed without it, which lies 0.10 eV under the undistorted crystal. A lone vacancy's energy in this crystal may be very different, so nothing here counts as a value. A learned potential (PET-OMat) gave DFT its first guess. Two further starting structures for DFT had a new bond between two of the vacancy's anions. One of those gave the lowest form, though those anions moved apart again. Its lead over the other forms may include the crystal's own gain."]}, "run_times": {"this_property": ["The learned potential PET-OMat, relaxations of a supercell with a vacancy (63 atoms, 1 defect position): 31 s on 16 vCPUs (AMD EPYC).", "r²SCAN+rVV10 relaxation in a fixed cell, 4 runs (9 k-points): from 48 s (63 atoms, 5 steps) to 3.4 min (63 atoms, 11 steps) on 16 vCPUs (AMD EPYC), summing to 7.9 min.", "r²SCAN+rVV10 single point, 10 runs: from 27 s (63 atoms, 9 k-points) to 1.8 min (63 atoms, 9 k-points, spin-polarised) on 16 vCPUs (AMD EPYC), summing to 12 min.", "r²SCAN+rVV10 single point (4 atoms, 144 k-points): 5 s on 4 vCPUs (AMD EPYC).", "Together these used 5.4 vCPU-hours.", "Its runs, timed or not, include those on the perfect crystal, but not any shared ones behind its element's energy."]}}